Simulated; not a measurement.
{"formula": "WRh2Pt", "space_group": "Ama2", "property": "plasma frequency and Fermi velocity", "method": {"name": "r²SCAN", "program": "The DFT code and BoltzTraP2 26.3.1", "known_error": "In our tests on 28 metals, its plasma frequencies missed the measured ones by 13% in the median and were mostly too high, most of all in the magnets Fe and FeSn, at 1.7 and 2.6 times the measured."}, "notes": ["BoltzTraP2 interpolated the bands from 806 irreducible k-points. The sums over the Fermi surface are at 300 K, without spin–orbit coupling. The plasma frequency is Drude's, unscreened. All electrons are taken to have one mean free path λ, which isn't calculated. Correlations that make electrons heavier are left out."], "values": {"plasma_frequency_eV": 2.82, "rms_fermi_velocity_1e5_m_per_s": 2.59, "resistivity_times_mean_free_path_1e-16_ohm_m2": 18.1, "lowest_plasma_frequency_eV": 2.09, "highest_plasma_frequency_eV": 3.18, "resistivity_times_mean_free_path_along_best_axis_1e-16_ohm_m2": 15.0, "resistivity_times_mean_free_path_along_worst_axis_1e-16_ohm_m2": 26.5}, "structure": {"cell": {"a": 4.402, "b": 9.564, "c": 5.489}, "sites": [["W", "4b", 0.25, 0.1685, 0], ["Rh", "4b", 0.25, 0.1686, 0.4913], ["Rh", "4b", 0.25, 0.4182, 0.7455], ["Pt", "4b", 0.25, 0.4143, 0.2494]], "relaxed_in": "r²SCAN", "starting_structure": "a calculated one from the Open Quantum Materials Database"}, "ground_state": {"method": "r²SCAN", "program": "dft", "energy_above_hull_meV_per_atom": 20, "magnetic_order": "none"}, "notes_on_the_results": {"notes": ["The plasma frequency is 3.18 eV along b, 3.07 along c and 2.09 along a, with a root mean square of 2.82. On their own k-mesh, these sums have 0.65 states per eV and atom at the Fermi level.", "The resistivity times λ is 15.0 × 10⁻¹⁶ Ω m² along b, 16.3 along c and 26.5 along a, with a harmonic mean of 18.1."]}, "run_times": {"this_property": ["r²SCAN single point with band energies (8 atoms, 360 k-points, bands at 120 k-points): 27 s on 4 vCPUs (AMD EPYC).", "r²SCAN single point with band energies, 4 runs (8 atoms, 360 k-points): from 15 s (bands at 295 k-points) to 28 s (bands at 806 k-points) on 16 vCPUs (AMD EPYC), summing to 74 s.", "BoltzTraP2, band interpolation and Boltzmann transport, 3 runs (8 atoms, 10 bands): from 5 s (120 irreducible k-points) to 13 s (806 irreducible k-points) on 4 vCPUs (Intel Xeon), summing to 24 s.", "Together these used 23 vCPU-minutes."]}}